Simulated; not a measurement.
{"formula": "Na2HfSi2O7", "space_group": "P-1", "property": "point defect", "of": {"defect": "Nb on Hf's site"}, "method": {"name": "r²SCAN supercell at one k-point, searched from several starting structures in PBEsol, relaxed in VASP, given its energies by single points in our DFT code, corrected for its size, and set against HSE06's band edges", "program": "VASP 6.6.1 for the supercells' structures, with our DFT code for their energies, our DFT code for the band edges and the permittivity, and pydefect 0.10.1 for the correction", "known_error": "Twenty donors' levels were 0.15 eV from measured ones on average, but the seven deeper than 0.1 eV were 0.4 off and the worst 1.4; formation energies were 0.5 eV off for Schottky and Frenkel pairs, nearly all in halides, and a like calculation of neutral oxygen vacancies was 0.8 eV off. All those tests but the oxygen vacancies' had VASP's energies for the supercells, and not our DFT code's. The cells weren't relaxed again in our DFT code, which would usually change the energies only slightly. A capture's relaxation and emission peak are more sensitive to that."}, "notes": ["Charges from +1 to −3 were calculated, in a supercell of 96 atoms whose images lie 10.6 Å apart. There, at one mean-value k-point, away from Γ, VASP relaxed 21 defect structures with PBEsol, and then, with r²SCAN, the best at each charge that the defect held. A relaxation stops, often at its first step in the second functional, once it is predicted to gain under 4 meV more in the first or 8 meV in the second, and that gain is counted. One that runs out of steps may have up to 50 meV left. The size correction (after Kumagai and Oba) uses a static permittivity of 8.0 to 12.0 by axis.", "Where Nb has a partly filled d or f shell, its levels are less sure, since r²SCAN misplaces such a shell.", "Each charge's spin was chosen at a k-point that splits degenerate levels, and in PBEsol unless another came close there, so a higher one may be the true one. Only the nearest neighbours are listed, so longer bonds may be left out. HSE06 often makes so wide a gap too narrow, by a few tenths of an eV or, in the widest, by over 2 eV, so levels may lie further from one edge or both than is given, and one just inside the true gap may be missed. The edges' error also passes into the formation energies of charged states, and of those with a shallow or localised carrier.", "The remaining notes are on the crystal's structure and ground state.", "The gap in r²SCAN is typically 20 to 30% too narrow, by our tests."], "caution": "Some of these results are doubtful; see the notes after them.", "values": {"host_band_gap_eV": 6.48, "stable_charges": [1, 0, -1], "transition_levels": [{"charges": "+1/0", "above_valence_band_eV": 4.18, "below_conduction_band_eV": 2.29}, {"charges": "0/-1", "above_valence_band_eV": 5.47, "below_conduction_band_eV": 1.0}], "formation_energy_with_fermi_level_at_valence_band_top_eV": {"+1": -3.63, "0": 0.55, "-1": 6.03, "-2": 13.05}, "formation_energy_with_fermi_level_in_mid_gap_eV": -0.39, "growth_for_these_energies": {"favours_the_defect": "most", "chemical_potentials_from_elements_at_0_K_eV": {"Nb": -0.85, "Hf": -4.01}, "in_equilibrium_with": ["solid Na₂HfSi₄O₁₁ (structure by analogy)", "solid NaNbO₂ from the Materials Project", "solid Na₂Si₂O₅ from the Materials Project", "solid NaNbSiO₅ from our own calculations"]}, "unpaired_electrons": {"+1": 0, "0": 1, "-1": 2}, "capture_of_a_carrier": {"charge_before": 0, "captures": "hole", "zero_phonon_line_eV": 4.18, "relaxation_energy_eV": 1.17, "mean_phonon_energy_meV": 96, "huang_rhys_factor": 12.2, "classical_barrier_to_nonradiative_capture_eV": 1.93, "emission_peak_if_radiative_eV": 3.01, "emission_width_at_300_K_eV": 0.81}}, "structure": {"cell": {"a": 5.43, "b": 6.558, "c": 8.839, "alpha": 70.98, "beta": 87.72, "gamma": 86.04}, "sites": [["Na", "2i", 0.2399, 0.3875, 0.1057], ["Na", "2i", 0.2604, 0.1539, 0.5072], ["Hf", "2i", 0.2783, 0.7925, 0.2725], ["Si", "2i", 0.1867, 0.5606, 0.6643], ["Si", "2i", 0.2737, 0.8516, 0.8549], ["O", "2i", 0.0363, 0.0092, 0.7863], ["O", "2i", 0.0978, 0.5062, 0.326], ["O", "2i", 0.2196, 0.6139, 0.8348], ["O", "2i", 0.2167, 0.7804, 0.5138], ["O", "2i", 0.3218, 0.7849, 0.0438], ["O", "2i", 0.3879, 0.3713, 0.6627], ["O", "2i", 0.4738, 0.0701, 0.2463]], "relaxed_in": "r²SCAN", "starting_structure": "a calculated one from the Materials Cloud three-dimensional crystals database, as copied in the data set Massive Atomic Diversity"}, "ground_state": {"method": "r²SCAN", "program": "our DFT code", "energy_above_hull_meV_per_atom": 0, "magnetic_order": "none"}, "notes_on_the_results": {"notes": ["Aligned by the mean electrostatic potential, HSE06's valence-band top lies 0.79 eV below r²SCAN's, and its conduction-band bottom 0.27 eV above r²SCAN's, whose gap is 5.41 eV with the supercell's settings. These values leave out spin–orbit coupling, which hardly changes the ground state's gap. Unless it is said below, a deep level stays put while those edges move, so its depth changes by that edge's shift.", "The formation energies and levels are from single points in our DFT code with r²SCAN, at the same k-point, on the structures that VASP relaxed: the perfect cell's and the defect's at charges of +1, 0, −1, −2 and −3. The elements' energies are our DFT code's too, as the chemical potentials are. The structures, the spins, the orbitals that decide which states count and the relaxation that follows a capture are VASP's. So are r²SCAN's own gap and band edges above, and the energy by which the perfect crystal traps a carrier, which therefore compares only roughly with the energies here.", "At a charge of +1, it has 6 O at 1.98 to 2.05 Å, where Hf had 6 O at 2.04 to 2.12 Å. At a charge of 0, with one unpaired electron and 91% of the atoms' spin on one Nb, it has 6 O at 2.01 to 2.15 Å, where Hf had 6 O at 2.04 to 2.12 Å. At a charge of −1, with two unpaired electrons and 95% of the atoms' spin on one Nb, it has 6 O at 2.10 to 2.25 Å, where Hf had 6 O at 2.04 to 2.12 Å.", "At a charge of 0 the defect can capture a hole from the valence-band top, which frees 4.18 eV. The atoms then move, by 1.8 amu^½ Å in mass-weighted distance, and give 1.17 eV to phonons, so the emission peaks at 3.01 eV. Of that relaxation, 0.45 eV is the correction for the cell's size, mostly for the ions' polarisation beyond it. The motion and its forces are only those within the cell. By the forces that set off that motion, the phonons' mean energy is 96 meV, and so the Huang–Rhys factor is 12. That makes the band 0.79 eV wide at half its height in the cold, and 0.81 eV at 300 K. The two states' parabolas cross 1.9 eV up, which is the classical barrier to capture without light. Any error in HSE06's gap passes into these energies. Stiff modes rule the phonons' mean energy, so the Huang–Rhys factor is a lower bound. This isn't the light of a transition within Nb's own d or f shells, which wasn't calculated. The hole is taken from its band's edge, though by this method it first traps itself in this crystal, by 1.02 eV, which would lower the zero-phonon line by as much. In our tests in GaN, this method's emission peaks were 0.15 to 0.9 eV too low.", "With the Fermi level at the valence-band top, the formation energy is 20.44 eV at a charge of −3. By these runs that charge is never stable, and in a larger cell the defect may not keep it.", "O₂ is taken as no richer than at 1000 K and 1 bar, and all else is at 0 K. With the Fermi level less than 3.63 eV above the valence-band top, or less than 0.45 eV below the conduction-band bottom, its energy is below zero, so it would form until it had pushed the Fermi level back."]}, "run_times": {"this_property": ["Our DFT code, r²SCAN single point (24 atoms, 45 k-points): 7 s on 16 vCPUs (AMD EPYC).", "Our DFT code, HSE06 single point (24 atoms, 18 k-points): 53 s on 16 vCPUs (AMD EPYC).", "Our DFT code, r²SCAN single point with band energies (24 atoms, 72 k-points, bands at 4 k-points): 9 s on 16 vCPUs (AMD EPYC).", "Our DFT code, r²SCAN DFPT Γ-point phonons, permittivity and Born charges with their ground state (24 atoms, 45 k-points, further k-points of its own for the field's response): 70 s on 16 vCPUs (AMD EPYC).", "pydefect, finite-size charge corrections, 24 runs: 2 to 3 s each on 4 vCPUs, summing to 55 s.", "Our DFT code, r²SCAN single point, 6 runs (96 atoms, 1 k-point): from 15 s to 4.2 min (spin-polarised, charged cell) on 4 vCPUs (Intel Xeon), summing to 13 min.", "Its runs, timed or not, include those on the perfect crystal, and any on an element, but not those behind its hull of competing phases."]}}